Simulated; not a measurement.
{"material": "amorphous SiO₂/largely crystalline HfO₂ with an oxide layer of 75% Sc and 25% Mo", "family": "dipole layers between amorphous silica and largely crystalline hafnia", "design": {"dopant": "Sc", "codopant": "Mo", "share": 25}, "added_cations_1e14_per_cm2": {"Mo": 1.81, "Sc": 5.44}, "method": "Learned potentials made this structure. NEP89 quenched the two films, and PET-MAD relaxed them, and then, with every mass set to 25 u, melted the middle of the stack at 5000 K, held it at 3200 K for 4.5 ps, cooled it to 1400 K in 9 ps and then to 100 K, and relaxed it. r²SCAN at 500 eV (PAW, Γ point, dipole correction) then relaxed it for up to 12 steps, towards 0.12 eV/Å. Atoms tagged 0 stayed where the potentials put them, and those tagged 2 moved as one body. The undoped stacks' and crystalline oxides' values were calculated beforehand in the DFT code, with the same PAW files. A threshold shift is the vacuum step of a blank, which is the same stack with a layer of HfO₂, less this stack's.", "check_against_measurements": "This method missed its check: for six elements, differences between mean shifts were 0.32 V off, where 0.25 was allowed and predicting no change gives 0.44. That supports a large change's direction, and not its size. The other quantities are unchecked. No measured shift was compared for Mo. Measured with Sc alone, in other stacks: −0.05 V for a whole film of its oxide, with fixed charge taken out (Adachi et al., ECS Transactions 11(4), 157, 2007).", "limits": "There is no silicon channel, gate metal or fixed charge, and the layer was put at the interface by hand. The potentials have no explicit long-range electrostatics. PET-MAD's energies favour large dipoles more than r²SCAN's do, so it probably exaggerates differences between layers. The slab's free faces can set its gap. The melt's height is fixed by an assumed volume for each oxide, which the added thickness mostly repeats.", "note": "This is one small glass. Its step scatters from glass to glass by 0.6 to 1.2 V, depending on the layer, so only the mean of many is a prediction. A state's shares are as the DFT code divides it among the atoms, and another division would give other shares.", "zero_of_the_shifts": "The blank only adds HfO₂ to HfO₂, which should shift nothing, yet its vacuum step lies 0.26 ± 0.05 V from that of the stack with no layer, for an unknown cause. So the zero of these shifts is unsure by about that much, and those from the blank were mostly more negative than the measured ones. This layer's mean shift is negative from the blank and positive from the stack with no layer, so the calculation doesn't show which way it moves a threshold.", "threshold_shift_of_all_cells_V": {"mean": -0.052, "standard_error": 0.078, "cells": 125, "mean_from_the_stack_with_no_layer": 0.204}, "r2SCAN": {"vacuum_step_hafnia_less_silica_eV": -0.652, "slab_gap_eV": 2.88, "highest_filled_state_shares": {"O": 0.95, "Si": 0.0, "Hf": 0.05, "Sc": 0.0, "Mo": 0.0}, "lowest_empty_state_shares": {"O": 0.4, "Si": 0.0, "Hf": 0.01, "Sc": 0.07, "Mo": 0.52}, "threshold_shift_V": -0.082, "largest_force_left_eV_per_angstrom": 0.146, "dopants": {"Mo": {"effective_coordination_number": 3.87, "oxygen_bond_angstrom": 1.782, "share_of_its_oxygens_on_Si": 0.22, "share_of_its_oxygens_on_Hf": 0.11}, "Sc": {"effective_coordination_number": 5.08, "oxygen_bond_angstrom": 2.074, "share_of_its_oxygens_on_Si": 0.44, "share_of_its_oxygens_on_Hf": 0.52}}, "Si_O_Si_bridges": 41, "oxygens_on_one_Si": 13, "O_O_bonds": 0}, "structure_from_the_learned_potentials": {"cell_angstrom": [10.5, 10.5, 29.0], "elements": "O O Si O O O O O O O Si O O O Si Si O O Si Si O O Si Si O O Si O Si Si O Si Si Si Si Si O Si Si O Si O Si O O O O O Si O O O O O O Si O O O O O O O Si O O Si O O O O O O Hf Hf Hf O O O Hf O O O O O Hf O O O Hf Hf Hf O O O Hf O O O O O Hf O O O O O O O Hf O O O O Hf O Hf O O Hf Hf O O O Hf O O O O O Hf O Hf Hf Hf Hf O Hf O O O Hf O Hf Sc Mo O O O Sc Sc O O O Sc O Mo O O Sc O Sc O O O O O", "tags": "10100010110100101111011010000011100011111111101011110000100000100001011122112221211122111112122221211212212122121111121221112222222111121112222111111111111111111111111", "positions_angstrom": [[8.538, 8.556, 9.983], [10.096, 2.97, 5.982], [0.059, 0.678, 11.003], [10.276, 7.886, 8.105], [8.275, 9.634, 7.462], [0.673, 5.413, 7.223], [7.764, 5.569, 10.598], [6.567, 9.819, 5.317], [1.189, 6.338, 9.668], [1.01, 1.618, 11.82], [7.968, 6.648, 6.331], [7.514, 4.905, 13.113], [10.433, 0.871, 7.526], [6.603, 4.826, 8.323], [7.315, 8.648, 11.042], [10.237, 1.318, 5.972], [3.996, 3.696, 13.623], [9.448, 3.824, 11.213], [6.522, 5.759, 14.142], [2.389, 5.514, 10.375], [8.426, 7.992, 5.475], [3.518, 2.428, 11.155], [4.141, 4.53, 15.054], [3.906, 7.888, 7.881], [3.666, 6.415, 10.748], [9.047, 0.356, 5.347], [1.273, 0.52, 8.357], [5.052, 3.951, 6.501], [8.095, 9.594, 5.849], [8.754, 8.41, 8.413], [5.491, 4.235, 10.899], [4.394, 7.895, 10.774], [3.15, 2.73, 9.596], [2.573, 0.771, 5.817], [4.541, 2.48, 6.952], [5.128, 10.182, 5.982], [3.946, 8.676, 12.065], [8.621, 5.09, 11.907], [8.013, 0.874, 11.512], [7.936, 8.27, 12.516], [6.691, 4.517, 9.896], [6.976, 10.246, 11.002], [0.899, 5.72, 12.889], [2.77, 4.291, 9.41], [1.707, 4.811, 11.707], [2.347, 10.496, 7.253], [3.381, 3.83, 16.334], [4.578, 6.407, 7.732], [9.027, 3.117, 9.8], [9.224, 1.5, 10.212], [6.035, 7.769, 10.676], [7.438, 3.064, 9.73], [7.896, 7.128, 7.9], [5.435, 1.147, 6.664], [3.135, 2.264, 6.156], [9.962, 4.317, 6.944], [5.438, 6.734, 13.511], [4.354, 2.448, 8.558], [2.32, 7.533, 7.642], [6.473, 6.124, 5.974], [8.878, 5.3, 6.221], [1.109, 0.936, 5.137], [4.011, 8.565, 9.337], [0.96, 6.769, 8.117], [9.624, 3.639, 8.391], [4.681, 8.892, 6.867], [5.628, 5.337, 7.124], [1.887, 1.877, 9.022], [3.78, 10.468, 5.058], [9.385, 0.081, 12.019], [1.041, 4.602, 14.07], [0.704, 10.304, 9.758], [5.858, 5.642, 21.932], [7.113, 2.14, 23.513], [8.799, 3.988, 18.463], [6.188, 2.192, 19.809], [8.582, 5.644, 22.118], [5.859, 2.141, 21.931], [5.821, 0.391, 23.888], [1.418, 5.307, 16.081], [5.82, 7.397, 23.887], [7.238, 0.403, 20.098], [0.64, 7.014, 15.981], [10.188, 1.758, 18.182], [0.566, 3.893, 23.879], [9.698, 7.392, 22.406], [2.199, 5.598, 18.041], [9.949, 7.509, 20.29], [9.991, 3.781, 20.121], [3.575, 0.349, 18.527], [8.674, 0.358, 18.697], [7.115, 9.139, 23.513], [10.071, 9.084, 18.173], [3.334, 2.143, 22.127], [5.862, 9.137, 21.929], [9.696, 3.892, 22.405], [0.567, 0.392, 23.88], [7.245, 7.369, 20.094], [8.583, 9.141, 22.119], [4.768, 3.904, 20.26], [7.16, 1.962, 12.267], [4.446, 7.395, 22.417], [1.085, 0.258, 15.941], [8.263, 7.39, 23.936], [3.008, 3.892, 23.939], [4.741, 7.395, 20.281], [5.82, 3.895, 23.888], [2.053, 3.862, 19.932], [8.261, 3.892, 23.931], [1.858, 9.141, 23.513], [7.58, 5.662, 18.197], [0.566, 7.392, 23.88], [4.77, 2.144, 18.393], [9.34, 9.008, 15.171], [6.111, 5.623, 19.786], [7.572, 9.14, 18.285], [0.92, 2.081, 19.791], [0.609, 5.636, 21.923], [4.722, 9.127, 18.335], [1.86, 5.64, 23.512], [7.115, 5.642, 23.513], [2.003, 7.358, 20.0], [9.97, 0.326, 20.272], [4.726, 5.628, 18.329], [9.696, 0.393, 22.407], [3.331, 9.145, 22.127], [3.007, 0.393, 23.942], [3.332, 5.644, 22.126], [0.606, 2.14, 21.925], [8.262, 0.391, 23.934], [4.447, 0.393, 22.418], [3.856, 0.626, 16.389], [8.675, 7.382, 18.702], [0.914, 9.09, 19.78], [6.084, 9.125, 19.816], [4.448, 3.895, 22.416], [10.011, 5.783, 18.442], [3.568, 3.886, 18.481], [1.694, 7.068, 13.023], [0.608, 9.138, 21.925], [8.579, 2.141, 22.119], [1.86, 2.142, 23.511], [3.006, 7.392, 23.94], [0.953, 5.619, 19.791], [0.81, 8.896, 16.456], [2.915, 0.431, 14.928], [6.67, 9.462, 14.809], [7.309, 3.924, 19.961], [5.774, 4.723, 15.171], [3.502, 7.576, 13.655], [3.538, 7.38, 18.635], [7.702, 2.137, 18.25], [9.832, 5.991, 12.483], [3.905, 0.9, 13.575], [0.938, 2.153, 16.561], [2.198, 9.067, 18.049], [7.916, 8.422, 14.374], [1.892, 2.071, 14.652], [2.241, 2.116, 18.12], [5.246, 2.808, 12.202], [2.036, 0.339, 19.948], [2.121, 2.926, 12.85], [2.705, 9.113, 14.831], [7.597, 6.714, 15.015], [4.726, 0.362, 20.255], [3.284, 5.931, 15.066], [0.019, 3.928, 16.696]]}, "structure_after_r2SCAN": {"cell_angstrom": [10.5, 10.5, 29.0], "elements": "O O Si O O O O O O O Si O O O Si Si O O Si Si O O Si Si O O Si O Si Si O Si Si Si Si Si O Si Si O Si O Si O O O O O Si O O O O O O Si O O O O O O O Si O O Si O O O O O O Hf Hf Hf O O O Hf O O O O O Hf O O O Hf Hf Hf O O O Hf O O O O O Hf O O O O O O O Hf O O O O Hf O Hf O O Hf Hf O O O Hf O O O O O Hf O Hf Hf Hf Hf O Hf O O O Hf O Hf Sc Mo O O O Sc Sc O O O Sc O Mo O O Sc O Sc O O O O O", "tags": "10100010110100101111011010000011100011111111101011110000100000100001011122112221211122111112122221211212212122121111121221112222222111121112222111111111111111111111111", "positions_angstrom": [[8.578, 8.553, 9.979], [10.096, 2.97, 5.982], [0.082, 0.617, 10.977], [10.276, 7.886, 8.105], [8.275, 9.634, 7.462], [0.673, 5.413, 7.223], [7.839, 5.486, 10.591], [6.567, 9.819, 5.317], [1.221, 6.347, 9.664], [0.994, 1.609, 11.762], [7.968, 6.648, 6.331], [7.711, 4.711, 13.08], [10.433, 0.871, 7.526], [6.603, 4.826, 8.323], [7.339, 8.592, 11.02], [10.237, 1.318, 5.972], [4.12, 3.597, 13.424], [9.551, 3.74, 11.143], [6.734, 5.554, 14.097], [2.422, 5.506, 10.342], [8.426, 7.992, 5.475], [3.5, 2.364, 11.095], [4.335, 4.29, 14.893], [3.906, 7.888, 7.881], [3.708, 6.393, 10.748], [9.047, 0.356, 5.347], [1.273, 0.52, 8.357], [5.052, 3.951, 6.501], [8.095, 9.594, 5.849], [8.754, 8.41, 8.413], [5.531, 4.15, 10.877], [4.465, 7.864, 10.715], [3.132, 2.726, 9.561], [2.573, 0.771, 5.817], [4.541, 2.48, 6.952], [5.128, 10.182, 5.982], [4.1, 8.595, 12.056], [8.751, 4.992, 11.861], [8.064, 0.791, 11.486], [7.935, 8.161, 12.468], [6.726, 4.468, 9.889], [6.983, 10.19, 11.006], [1.001, 5.633, 12.912], [2.796, 4.295, 9.365], [1.773, 4.788, 11.664], [2.347, 10.496, 7.253], [3.667, 3.392, 16.087], [4.578, 6.407, 7.732], [9.047, 3.039, 9.766], [9.236, 1.416, 10.167], [6.091, 7.709, 10.546], [7.461, 3.011, 9.681], [7.896, 7.128, 7.9], [5.435, 1.147, 6.664], [3.135, 2.264, 6.156], [9.962, 4.317, 6.944], [5.654, 6.499, 13.412], [4.354, 2.448, 8.558], [2.32, 7.533, 7.642], [6.473, 6.124, 5.974], [8.878, 5.3, 6.221], [1.109, 0.936, 5.137], [4.003, 8.57, 9.331], [0.96, 6.769, 8.117], [9.624, 3.639, 8.391], [4.681, 8.892, 6.867], [5.628, 5.337, 7.124], [1.851, 1.907, 8.983], [3.78, 10.468, 5.058], [9.427, -0.005, 11.984], [1.21, 4.465, 14.033], [0.754, 10.26, 9.738], [6.808, 5.185, 21.613], [8.062, 1.683, 23.194], [9.699, 3.436, 18.182], [7.063, 1.728, 19.472], [9.531, 5.188, 21.799], [6.808, 1.684, 21.612], [6.77, -0.065, 23.569], [1.671, 5.118, 16.135], [6.769, 6.94, 23.568], [8.162, -0.064, 19.775], [0.786, 6.804, 15.97], [11.049, 1.422, 17.964], [1.516, 3.436, 23.561], [10.647, 6.936, 22.087], [3.036, 5.276, 17.778], [10.883, 7.004, 19.92], [10.908, 3.367, 19.849], [4.463, -0.071, 18.216], [9.587, -0.085, 18.386], [8.065, 8.682, 23.194], [10.977, 8.749, 17.923], [4.283, 1.686, 21.808], [6.811, 8.681, 21.611], [10.645, 3.436, 22.086], [1.516, -0.065, 23.561], [8.191, 6.913, 19.692], [9.532, 8.685, 21.8], [5.664, 3.442, 19.938], [7.28, 1.926, 12.226], [5.395, 6.938, 22.099], [1.758, -0.023, 15.78], [9.212, 6.934, 23.617], [3.957, 3.436, 23.621], [5.693, 6.944, 19.944], [6.769, 3.438, 23.569], [2.957, 3.47, 19.653], [9.21, 3.436, 23.613], [2.807, 8.685, 23.194], [8.538, 5.175, 17.879], [1.515, 6.936, 23.561], [5.632, 1.73, 18.037], [9.577, 8.821, 14.904], [7.041, 5.166, 19.44], [8.483, 8.687, 17.931], [1.82, 1.641, 19.528], [1.558, 5.18, 21.605], [5.616, 8.709, 18.004], [2.809, 5.184, 23.193], [8.064, 5.186, 23.194], [2.955, 6.96, 19.748], [10.903, -0.103, 19.974], [5.596, 5.159, 18.011], [10.646, -0.063, 22.088], [4.28, 8.688, 21.808], [3.956, -0.064, 23.623], [4.281, 5.187, 21.807], [1.555, 1.684, 21.606], [9.212, -0.066, 23.616], [5.396, -0.063, 22.1], [4.496, 0.378, 16.031], [9.618, 6.929, 18.28], [1.835, 8.666, 19.488], [7.014, 8.662, 19.466], [5.397, 3.438, 22.097], [11.004, 5.294, 18.06], [4.403, 3.454, 18.208], [1.811, 6.968, 13.095], [1.557, 8.681, 21.606], [9.528, 1.685, 21.8], [2.809, 1.685, 23.193], [3.955, 6.936, 23.622], [1.864, 5.236, 19.529], [1.683, 8.584, 16.209], [3.556, 0.139, 14.592], [6.901, 9.333, 14.893], [8.187, 3.449, 19.667], [5.956, 4.471, 15.046], [3.756, 7.242, 13.488], [4.434, 6.942, 18.326], [8.553, 1.667, 17.931], [9.948, 5.901, 12.463], [4.586, 0.673, 13.288], [1.83, 1.883, 16.321], [3.084, 8.618, 17.722], [8.071, 8.26, 14.331], [2.442, 1.675, 14.292], [3.114, 1.678, 17.916], [5.319, 2.604, 12.099], [2.971, -0.123, 19.655], [2.175, 2.887, 12.732], [3.302, 8.805, 14.703], [7.769, 6.526, 14.973], [5.655, -0.057, 19.914], [3.496, 5.691, 15.029], [0.554, 3.436, 16.434]]}, "run_times": ["melt and quench of 2 cells with the learned potential PET-MAD, 64 runs (167 atoms): 2,486 to 5,265 s each on 4 vCPUs (AMD EPYC, Intel Xeon).", "r²SCAN relaxation, 127 runs (167 atoms): 100 to 968 s each on 16 vCPUs (AMD EPYC, Intel Xeon).", "HSE06 single point, 4 runs (167 atoms): 435 to 449 s each on 16 vCPUs (AMD EPYC)."]}